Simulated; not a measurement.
{"formula": "Rb2NaScCl6", "space_group": "Fm-3m", "property": "effective masses", "method": {"name": "r²SCAN+rVV10 without spin–orbit coupling or phonons, as the bare bands' conductivity masses, averaged over each edge's carriers at 300 K", "program": "The DFT code and BoltzTraP2 26.3.1"}, "notes": ["The distance to the next band is the least at one k-point, among the states within 0.1 eV of the edge.", "Spin–orbit coupling splits a degenerate valence top, and in our tests on nine cubic crystals made the holes' density-of-states mass 1.8 times lighter.", "The remaining notes are on the crystal's structure and ground state.", "The gap of a halide in r²SCAN+rVV10 is typically 25 to 35% too narrow, by our tests."], "caution": "Some of these results are doubtful; see the notes after them.", "structure": {"cell": {"a": 10.275}, "sites": [["Rb", "8c", 0.25, 0.25, 0.25], ["Na", "4a", 0, 0, 0], ["Sc", "4b", 0.5, 0.5, 0.5], ["Cl", "24e", 0.2595, 0, 0]], "relaxed_in": "r²SCAN+rVV10", "starting_structure": "a calculated one from the Materials Project"}, "values": {"electron_mass_mₑ": 3.9, "electron_density_of_states_mass_mₑ": 12, "effective_density_of_conduction_states_at_300_K_per_cm3": 1.1e+21, "conduction_bottom_at": "Γ", "distance_to_the_next_conduction_band_eV": 0.0, "hole_mass_mₑ": 2.1, "hole_density_of_states_mass_mₑ": 8.2, "effective_density_of_valence_states_at_300_K_per_cm3": 5.9e+20, "valence_top_at": "Γ", "distance_to_the_next_valence_band_eV": 0.0}, "ground_state": {"method": "r²SCAN+rVV10", "program": "dft", "energy_above_hull_meV_per_atom": 0, "magnetic_order": "none"}, "notes_on_the_results": {"notes": ["Three bands meet at the conduction bottom, to within 5 meV.", "Three bands meet at the valence top, to within 5 meV."], "on_the_method": {"known_error": "We have no test on bands as narrow as its electrons', whose masses depend strongly on the functional, and whose real carriers often hop as small polarons, while in our tests the holes' masses of nine semiconductors were 13% off HSE06's."}}, "run_times": {"this_property": ["r²SCAN+rVV10 single point with band energies, 3 runs (10 atoms, 4×4×4 k-mesh): from 9 s (bands at 17 k-points) to 13 s (bands at 16 k-points) on 4 vCPUs (Intel Xeon), summing to 31 s.", "r²SCAN+rVV10 single point with band energies, 4 runs (10 atoms, 4×4×4 k-mesh): from 9 s to 16 s (both of those: bands at 320 k-points) on 16 vCPUs, summing to 46 s.", "BoltzTraP2, band interpolation and Boltzmann transport (10 atoms, 9 bands, 250 irreducible k-points): 9 s on 4 vCPUs (Intel Xeon).", "Together these used 15 vCPU-minutes."]}}